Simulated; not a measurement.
{"formula": "LaBi3Se6", "space_group": "P2_1/m", "property": "self-trapping of a carrier as a small polaron", "of": {"carrier": "electron"}, "method": {"name": "r²SCAN+rVV10 supercell at one k-point, searched from several distortions in PBEsol, with the carrier's self-interaction avoided by taking its energy from an orbital of the distorted, neutral cell and its forces from a run with a twentieth of it", "program": "VASP 6.6.1, with our DFT code for the permittivities", "known_error": "In 34 cases in oxides and halides, of which only three were free holes, it agreed with measurement on whether a carrier traps itself."}, "notes": ["A starting distortion around a single atom was calculated for Bi, and for no other element.", "Only a few of the crystal's bonds and sites were distorted, so a trap elsewhere isn't ruled out.", "The values leave out spin–orbit coupling.", "The remaining notes are on the crystal's structure and ground state.", "Without spin–orbit coupling, the gap in r²SCAN+rVV10 of a compound of Pb, Bi or Po can be far wider than the real one, as it is in PbTe and Bi₂Te₃.", "With spin–orbit coupling a gap in r²SCAN+rVV10 is usually too narrow, so it needn't be nearer the real one than the gap without."], "caution": "The crystal's structure or ground state is in some doubt; see the notes after the results.", "structure": {"cell": {"a": 12.213, "b": 4.164, "c": 12.117, "beta": 108.36}, "sites": [["La", "2e", 0.1918, 0.25, 0.0419], ["Bi", "2e", 0.3385, 0.25, 0.4434], ["Bi", "2e", 0.5978, 0.25, 0.1505], ["Bi", "2e", 0.9711, 0.25, 0.6905], ["Se", "2e", 0.1193, 0.25, 0.4758], ["Se", "2e", 0.2439, 0.25, 0.8015], ["Se", "2e", 0.5723, 0.25, 0.3958], ["Se", "2e", 0.6065, 0.25, 0.9229], ["Se", "2e", 0.7701, 0.25, 0.7508], ["Se", "2e", 0.9669, 0.25, 0.1111]], "relaxed_in": "r²SCAN+rVV10", "starting_structure": "a calculated one from the Alexandria database"}, "values": {"trapping_energy_eV": 0.0}, "ground_state": {"method": "r²SCAN+rVV10", "program": "our DFT code", "energy_above_hull_meV_per_atom": 3, "magnetic_order": "none"}, "notes_on_the_results": {"notes": ["The supercell has 60 atoms, and its images lie 12.1 Å apart. In that cell, at one mean-value k-point, away from Γ, VASP relaxed five starting distortions with PBEsol, in which none bound the electron, and then the likeliest of them with r²SCAN+rVV10. In r²SCAN+rVV10, at that k-point, the undistorted cell's lowest empty orbital is 69% on Bi, 24% on Se and 7% on La, counting only what lies within spheres about the atoms, which would miss much of it if it is s-like.", "No self-trapped electron was found. From the likeliest starting structure it spread too far to count as localised in both functionals, even when the forces that it exerts on the atoms were artificially increased. So the trapping energy is given as 0. A large polaron, wider than the cell, isn't ruled out.", "The remaining notes are on the crystal's structure and ground state.", "The ground state's band edges weren't searched for again with spin–orbit coupling, so its gap with that may be too wide."]}, "run_times": {"this_property": ["Our DFT code, r²SCAN single point (20 atoms, 18 k-points): 16 s on 4 vCPUs (AMD EPYC).", "Our DFT code, r²SCAN single point (20 atoms, 81 k-points): 19 s on 16 vCPUs (Intel Xeon).", "Our DFT code, r²SCAN single point with band energies, 2 runs (20 atoms, 18 k-points): 16 s (bands at 34 k-points) and 33 s (bands at 67 k-points) on 16 vCPUs (AMD EPYC).", "Our DFT code, r²SCAN single point with band energies (20 atoms, 18 k-points, bands at 11 k-points): 26 s on 4 vCPUs (AMD EPYC).", "Our DFT code, r²SCAN DFPT Γ-point phonons, permittivity and Born charges with their ground state (20 atoms, 48 k-points, further k-points of its own for the field's response): 6.4 min on 16 vCPUs (AMD EPYC)."]}}